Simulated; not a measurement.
{"formula": "AcCrO4Br", "space_group": "C2/m", "property": "refractive index and optical absorption", "method": {"name": "r²SCAN by independent particles, moved to HSE06's gap, without excitons, local fields, phonons or spin–orbit coupling", "program": "dft", "known_error": "In our tests on 54 crystals with direct gaps over 1.2 eV, it missed the refractive index measured below the gap by 3% on average, while Abbe numbers were about a quarter too high, and absorption near the edge was often only half the measured."}, "notes": ["The chromate ion also absorbs light below this gap, by an excitation within the ion, so the gap is no edge of absorption. The onsets and the Abbe number are then too high, and the index too low.", "The onsets share the error of HSE06's gap. We have no test on chromates, and in our tests on 35 oxides of other early transition metals with wide gaps, HSE06 lay 1.0 eV above the measured edge of absorption on average.", "Coordinates of k are in the reciprocal axes of the conventional cell.", "The remaining notes are on the crystal's structure and ground state.", "The gap in r²SCAN is typically 20 to 30% too narrow, by our tests."], "caution": "Some of these results are doubtful; see the notes after them.", "values": {"refractive_index_at_long_wavelengths": 2.05, "electronic_permittivity": 4.19, "refractive_index_at_589_nm": 2.18, "refractive_index_at_589_nm_by_polarisation": {"along b": 2.07, "at 3° from c": 2.2, "nearly perpendicular to the bc plane": 2.26}, "birefringence_at_long_wavelengths": 0.156, "birefringence_at_589_nm": 0.184, "abbe_number": null, "onset_of_direct_absorption_at_1_per_μm_eV": 2.81, "onset_above_band_gap_eV": 0.74, "onset_of_direct_absorption_at_10_per_μm_eV": 2.93, "direct_absorption_at_589_nm_per_μm": 0, "efficiency_of_an_ideal_solar_cell_0.5_μm_thick_by_direct_absorption_percent": 9.9}, "structure": {"cell": {"a": 10.743, "b": 7.556, "c": 7.072, "beta": 103.22}, "sites": [["Cr", "4i", 0.135, 0, 0.256], ["Ac", "4i", 0.2637, 0, 0.8557], ["Br", "4i", 0.471, 0, 0.2458], ["O", "4i", 0.0178, 0, 0.7632], ["O", "4i", 0.2076, 0, 0.4838], ["O", "8j", 0.1776, 0.1724, 0.1383]], "relaxed_in": "r²SCAN", "starting_structure": "a calculated one from the Alexandria database"}, "ground_state": {"method": "r²SCAN", "program": "dft", "energy_above_hull_meV_per_atom": 0, "magnetic_order": "none"}, "notes_on_the_results": {"notes": ["Every transition is moved up by 0.80 eV, which makes the least direct gap 2.18 eV, as in HSE06. The band gap in HSE06 is 2.07 eV, and without phonons nothing is absorbed between the two.", "The transition across r²SCAN's least direct gap, at a point near k = (0.41, 0.38, 0.01), is forbidden or nearly so: its Kane energy 2|p|²/m is under 0.01 eV. No transition at that point up to 3.0 eV higher has a mean Kane energy of 1 eV.", "Direct absorption that is under 1 per μm, but can still matter in a thick piece, begins at the least direct gap of 2.18 eV.", "Some polarisation reaches 1 per μm at 2.19 eV, but from 2.28 to 2.79 eV none does, and only at 2.83 eV do they all. The first polarisation lies at 28° from c and the last at 47° from c, 19° apart. In between, the strongest absorption falls back to 0.60 per μm, at 2.48 eV.", "Up to 9 eV, the mean ε₂, smoothed by 0.1 eV, has peaks of 1.7 at 3.3 eV, 4.4 at 4.5 eV, 3.8 at 5.7 eV and 6.7 at 7.9 eV.", "The mean index rises by 0.1201 from 656 to 486 nm, for an Abbe number of 9.8, which doesn't count, since the crystal absorbs at or near those wavelengths.", "Sunlight (AM1.5G) offers 13.0 mA/cm² above the band gap of 2.07 eV, of which a film 500 nm thick on a mirror, with no reflection at its front, absorbs 6.2 by direct transitions. With only the radiative loss of a perfect absorber with that gap, a film's efficiency would be 9.9%.", "A weaker band lies below the main absorption, and the onset at 1 per μm may be either's."]}, "run_times": {"this_property": ["HSE06 single point with band energies (14 atoms, 48 k-points, bands at 5 k-points): 30 s on 32 vCPUs (Intel Xeon).", "r²SCAN single point with independent-particle optics, 2 runs (14 atoms, 64 k-points): 43 s (1 k-point for the optics, 54 empty bands) and 8.5 min (89 empty bands, k·p interpolation between the k-points) on 4 vCPUs (Intel Xeon).", "Together these used 53 vCPU-minutes."]}}